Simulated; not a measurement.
{"material": "amorphous SiO₂/largely crystalline HfO₂ with an oxide layer of Ac, at 10.9×10¹⁴ cations/cm²", "family": "thinner and thicker dipole layers between amorphous silica and largely crystalline hafnia", "design": {"dopant": "Ac", "codopant": null, "share": 50, "cations": 12}, "added_cations_1e14_per_cm2": {"Ac": 10.88}, "method": "Learned potentials made this structure. NEP89 quenched the two films, and PET-MAD relaxed them, and then, with every mass set to 25 u, melted the middle of the stack at 5000 K, held it at 3200 K for 4.5 ps, cooled it to 1400 K in 9 ps and then to 100 K, and relaxed it. r²SCAN at 500 eV (PAW, Γ point, dipole correction) then relaxed it for up to 12 steps, towards 0.12 eV/Å. Atoms tagged 0 stayed where the potentials put them, and those tagged 2 moved as one body. The undoped stacks' and crystalline oxides' values were calculated beforehand in the DFT code, with the same PAW files. A threshold shift is the vacuum step of a blank, which is the same stack with a layer of HfO₂, less this stack's. The blank's layer has as many cations as this one. What HSE06 adds to the blank is taken from a blank with eight. No cell was tested for whether bonds still join the silica to the hafnia.", "check_against_measurements": "At this dose the method failed its check. With La, Al and Y, mean shifts from the blank were 0.37 V off, where predicting no shift gives 0.29, though the three came out in the measured order. From the stack with no layer, which wasn't the check's zero, they were 0.20 V off. The measured values were interpolated or scaled from other doses, and the other elements and quantities are unchecked at this one. No measured shift was compared for Ac.", "limits": "There is no silicon channel, gate metal or fixed charge, and the layer was put at the interface by hand. The potentials have no explicit long-range electrostatics. PET-MAD's energies favour large dipoles more than r²SCAN's do, so it probably exaggerates differences between layers. The slab's free faces can set its gap. The melt's height is fixed by an assumed volume for each oxide, which the added thickness mostly repeats.", "note": "This is one small glass. Its step scatters from glass to glass by 0.6 to 1.2 V, depending on the layer, so only the mean of many is a prediction. A state's shares are as the DFT code divides it among the atoms, and another division would give other shares.", "zero_of_the_shifts": "The blank only adds HfO₂ to HfO₂, which should shift nothing, yet its vacuum step lies 0.41 ± 0.05 V from that of the stack with no layer, for an unknown cause. So the zero of these shifts is unsure by about that much, and those from the blank were mostly more negative than the measured ones.", "threshold_shift_of_all_cells_V": {"mean": -0.761, "standard_error": 0.081, "cells": 127, "mean_from_the_stack_with_no_layer": -0.349}, "r2SCAN": {"vacuum_step_hafnia_less_silica_eV": -2.162, "slab_gap_eV": 1.361, "highest_filled_state_shares": {"Si": 0.24, "O": 0.75, "Hf": 0.0, "Ac": 0.01}, "lowest_empty_state_shares": {"Si": 0.0, "O": 0.96, "Hf": 0.02, "Ac": 0.02}, "threshold_shift_V": 0.538, "largest_force_left_eV_per_angstrom": 1.708, "dopants": {"Ac": {"effective_coordination_number": 6.23, "oxygen_bond_angstrom": 2.573, "share_of_its_oxygens_on_Si": 0.37, "share_of_its_oxygens_on_Hf": 0.65}}, "Si_O_Si_bridges": 39, "oxygens_on_one_Si": 16, "O_O_bonds": 0}, "structure_from_the_learned_potentials": {"cell_angstrom": [10.5, 10.5, 32.0], "elements": "Si Si O O O O Si Si O Si Si Si O O Si O O O O O Si Si Si O Si Si O O Si Si O Si O O O O O Si Si O O O O O O O O O O O Si O Si O O O Si O O O Si O O O O O O O O Si Si O O O O O Hf Hf Hf O O O Hf O O O O O Hf O Hf O Hf O O O O Hf O O Hf O Hf Hf Hf O O Hf Hf O Hf O O O O O Hf O O O O O Hf Hf Hf O Hf O Hf O O O O O O Hf O O O O O Hf O Hf O O O Ac O O O O Ac Ac Ac Ac O O Ac Ac O O O O Ac O O Ac Ac Ac O Ac O O", "tags": "111011101000100000101010100111110001000011100110010010100101111001100101112111111212122221212121122212221112112222121112212121122211112222221121111111111111111111111111111111", "positions_angstrom": [[1.707, 0.576, 15.137], [8.206, 1.003, 9.401], [2.07, 5.762, 9.794], [2.651, 1.291, 7.409], [0.138, 0.376, 14.762], [9.467, 0.5, 10.224], [4.669, 8.428, 12.301], [8.625, 1.405, 6.3], [3.838, 7.859, 13.555], [2.862, 2.906, 7.34], [1.826, 6.92, 8.692], [10.411, 3.842, 6.25], [5.456, 3.527, 13.507], [6.499, 3.457, 7.573], [7.624, 4.631, 7.617], [4.256, 3.054, 6.418], [7.015, 5.874, 6.793], [8.949, 10.359, 5.877], [8.258, 9.444, 12.227], [7.37, 8.236, 5.751], [0.139, 3.737, 11.7], [3.783, 0.12, 7.447], [2.729, 4.326, 10.186], [3.461, 9.398, 6.416], [7.624, 8.223, 11.378], [7.291, 8.768, 8.958], [8.755, 1.414, 7.943], [4.017, 8.361, 18.095], [6.606, 1.205, 16.911], [8.11, 3.858, 10.368], [9.743, 3.808, 10.37], [4.086, 3.644, 12.654], [2.096, 7.242, 5.546], [6.136, 8.044, 8.068], [7.091, 1.838, 5.814], [4.016, 4.409, 11.193], [9.135, 4.276, 7.163], [0.604, 6.722, 6.034], [6.324, 7.329, 6.604], [3.176, 3.6, 8.798], [4.697, 10.086, 12.535], [0.074, 5.198, 12.527], [7.543, 2.343, 10.059], [7.843, 4.937, 9.181], [9.776, 2.42, 5.668], [6.171, 7.875, 12.118], [1.653, 8.362, 9.499], [1.421, 3.504, 6.833], [3.222, 7.095, 7.869], [8.685, 6.978, 11.614], [3.409, 7.758, 6.391], [8.639, 8.682, 7.998], [9.588, 6.52, 12.885], [4.869, 7.239, 5.882], [3.869, 8.211, 10.895], [10.0, 7.893, 5.769], [8.78, 8.806, 6.35], [2.187, 2.058, 15.607], [7.026, 10.352, 9.205], [7.588, 4.266, 11.803], [3.377, 0.522, 12.41], [8.626, 5.963, 14.088], [2.457, 10.401, 11.146], [5.224, 0.85, 7.222], [3.758, 9.966, 8.908], [3.682, 2.076, 12.304], [1.641, 3.53, 11.093], [0.204, 5.249, 5.413], [0.657, 6.54, 7.651], [2.931, 9.225, 10.065], [5.748, 2.313, 6.701], [10.152, 2.548, 12.681], [2.503, 2.702, 18.883], [6.262, 2.801, 23.009], [7.886, 2.515, 26.582], [7.645, 0.19, 17.718], [6.535, 5.601, 19.411], [4.964, 4.348, 22.442], [3.356, 6.478, 17.832], [2.52, 0.673, 20.63], [1.363, 2.028, 22.774], [2.636, 6.02, 26.575], [10.468, 7.941, 22.268], [10.327, 2.518, 26.524], [6.561, 2.591, 17.814], [7.888, 6.014, 26.577], [2.629, 9.519, 26.579], [10.281, 7.771, 24.568], [9.032, 7.767, 26.154], [3.895, 6.175, 22.252], [6.445, 9.515, 25.054], [6.093, 7.263, 20.533], [9.033, 0.764, 26.156], [9.044, 6.945, 21.308], [7.558, 4.262, 24.765], [9.866, 8.949, 18.568], [0.306, 1.232, 17.61], [3.779, 0.766, 26.154], [5.031, 0.765, 24.57], [7.56, 0.763, 24.768], [1.385, 2.968, 17.246], [5.032, 7.764, 24.567], [3.779, 7.768, 26.151], [3.782, 4.267, 26.156], [10.18, 0.792, 22.394], [1.605, 7.398, 17.425], [7.666, 6.709, 18.135], [1.196, 6.02, 25.048], [5.294, 7.713, 22.372], [6.379, 5.889, 22.933], [6.446, 6.014, 25.053], [7.559, 7.766, 24.766], [5.031, 4.265, 24.571], [10.283, 0.766, 24.569], [1.233, 7.622, 20.777], [10.328, 6.019, 26.521], [7.812, 6.526, 15.96], [9.64, 7.09, 16.348], [3.162, 3.785, 21.604], [2.309, 7.77, 24.76], [2.311, 0.769, 24.763], [1.159, 9.696, 22.921], [6.445, 2.512, 25.054], [6.756, 0.936, 22.312], [1.193, 9.52, 25.049], [0.547, 4.364, 20.913], [3.11, 0.234, 22.452], [10.323, 9.52, 26.524], [1.196, 2.518, 25.051], [2.634, 2.519, 26.58], [4.088, 6.568, 15.898], [0.836, 6.135, 22.93], [5.745, 4.074, 20.644], [4.773, 1.161, 21.811], [5.07, 9.515, 26.522], [9.033, 4.263, 26.152], [5.076, 2.515, 26.528], [5.078, 6.019, 26.527], [7.881, 9.515, 26.587], [2.31, 4.268, 24.765], [5.03, 5.185, 18.192], [1.63, 2.671, 20.778], [10.282, 4.264, 24.566], [2.125, 5.776, 21.338], [2.391, 5.673, 19.408], [6.92, 4.751, 15.753], [10.232, 3.98, 17.64], [2.015, 6.398, 14.519], [7.033, 0.842, 20.377], [8.236, 4.538, 19.856], [2.246, 9.929, 16.153], [8.6, 1.955, 22.512], [4.684, 8.99, 15.836], [10.328, 10.473, 12.216], [7.874, 3.434, 13.878], [7.86, 8.979, 19.803], [2.412, 4.694, 16.659], [3.791, 8.971, 22.128], [8.901, 4.629, 22.239], [10.297, 6.253, 18.594], [7.223, 1.433, 15.448], [7.061, 8.321, 15.698], [10.433, 1.567, 20.537], [0.142, 7.653, 13.385], [4.842, 2.055, 19.524], [6.469, 9.45, 22.85], [2.409, 0.237, 13.671], [1.726, 9.586, 18.596], [8.864, 2.34, 18.828], [4.673, 4.021, 15.848], [9.267, 9.617, 21.773], [9.235, 9.552, 16.186], [5.067, 0.697, 17.039], [3.129, 4.437, 13.712]]}, "structure_after_r2SCAN": {"cell_angstrom": [10.5, 10.5, 32.0], "elements": "Si Si O O O O Si Si O Si Si Si O O Si O O O O O Si Si Si O Si Si O O Si Si O Si O O O O O Si Si O O O O O O O O O O O Si O Si O O O Si O O O Si O O O O O O O O Si Si O O O O O Hf Hf Hf O O O Hf O O O O O Hf O Hf O Hf O O O O Hf O O Hf O Hf Hf Hf O O Hf Hf O Hf O O O O O Hf O O O O O Hf Hf Hf O Hf O Hf O O O O O O Hf O O O O O Hf O Hf O O O Ac O O O O Ac Ac Ac Ac O O Ac Ac O O O O Ac O O Ac Ac Ac O Ac O O", "tags": "111011101000100000101010100111110001000011100110010010100101111001100101112111111212122221212121122212221112112222121112212121122211112222221121111111111111111111111111111111", "positions_angstrom": [[1.724, 0.237, 15.047], [8.217, 0.98, 9.394], [2.076, 5.771, 9.815], [2.651, 1.291, 7.409], [0.128, 0.194, 14.676], [9.487, 0.467, 10.192], [4.663, 8.21, 12.176], [8.625, 1.405, 6.3], [3.824, 7.572, 13.408], [2.862, 2.906, 7.34], [1.826, 6.92, 8.692], [10.411, 3.842, 6.25], [5.491, 3.38, 13.308], [6.499, 3.457, 7.573], [7.624, 4.631, 7.617], [4.256, 3.054, 6.418], [7.015, 5.874, 6.793], [8.949, 10.359, 5.877], [8.214, 9.344, 12.181], [7.37, 8.236, 5.751], [0.156, 3.655, 11.625], [3.783, 0.12, 7.447], [2.725, 4.318, 10.164], [3.461, 9.398, 6.416], [7.615, 8.118, 11.293], [7.291, 8.768, 8.958], [8.755, 1.414, 7.943], [3.175, 7.734, 17.835], [6.329, 0.735, 16.874], [8.172, 3.832, 10.316], [9.797, 3.757, 10.268], [4.076, 3.433, 12.528], [2.096, 7.242, 5.546], [6.136, 8.044, 8.068], [7.091, 1.838, 5.814], [4.019, 4.326, 11.166], [9.135, 4.276, 7.163], [0.604, 6.722, 6.034], [6.324, 7.329, 6.604], [3.176, 3.6, 8.798], [4.696, 9.86, 12.468], [0.116, 5.121, 12.459], [7.564, 2.325, 10.073], [7.843, 4.937, 9.181], [9.776, 2.42, 5.668], [6.166, 7.687, 12.025], [1.615, 8.361, 9.464], [1.421, 3.504, 6.833], [3.222, 7.095, 7.869], [8.692, 6.873, 11.604], [3.409, 7.758, 6.391], [8.639, 8.682, 7.998], [9.526, 6.344, 12.878], [4.869, 7.239, 5.882], [3.863, 8.063, 10.763], [10.0, 7.893, 5.769], [8.78, 8.806, 6.35], [2.257, 1.649, 15.652], [7.026, 10.352, 9.205], [7.747, 4.258, 11.783], [3.409, 0.337, 12.332], [8.646, 5.633, 14.066], [2.445, 10.257, 11.111], [5.224, 0.85, 7.222], [3.758, 9.966, 8.908], [3.747, 1.867, 12.165], [1.668, 3.475, 11.063], [0.204, 5.249, 5.413], [0.657, 6.54, 7.651], [2.943, 9.146, 10.0], [5.748, 2.313, 6.701], [10.138, 2.473, 12.599], [2.316, 2.218, 18.896], [6.194, 2.326, 22.968], [7.763, 2.033, 26.548], [7.68, -0.118, 17.312], [6.454, 5.115, 19.411], [4.875, 3.874, 22.394], [3.243, 5.648, 17.698], [2.467, 0.24, 20.673], [1.24, 1.554, 22.773], [2.514, 5.537, 26.542], [10.34, 7.448, 22.241], [10.205, 2.036, 26.491], [6.301, 2.091, 17.832], [7.765, 5.531, 26.543], [2.507, 9.036, 26.546], [10.159, 7.288, 24.534], [8.91, 7.285, 26.121], [3.814, 5.708, 22.23], [6.323, 9.032, 25.021], [5.971, 6.823, 20.456], [8.911, 0.282, 26.123], [8.961, 6.446, 21.233], [7.436, 3.779, 24.731], [9.806, 8.483, 18.527], [0.246, 0.728, 17.548], [3.657, 0.284, 26.121], [4.909, 0.283, 24.536], [7.438, 0.28, 24.735], [1.278, 2.487, 17.214], [4.91, 7.282, 24.534], [3.657, 7.286, 26.118], [3.66, 3.785, 26.123], [10.092, 0.283, 22.339], [1.62, 7.118, 17.261], [7.676, 6.179, 18.154], [1.074, 5.538, 25.015], [5.209, 7.243, 22.32], [6.289, 5.423, 22.905], [6.323, 5.532, 25.02], [7.437, 7.284, 24.733], [4.909, 3.783, 24.538], [10.161, 0.284, 24.535], [1.138, 7.129, 20.797], [10.206, 5.537, 26.488], [7.969, 5.996, 15.98], [9.968, 6.46, 16.436], [3.057, 3.311, 21.619], [2.187, 7.288, 24.727], [2.188, 0.287, 24.73], [1.054, 9.211, 22.896], [6.322, 2.03, 25.021], [6.685, 0.436, 22.258], [1.071, 9.037, 25.016], [0.426, 3.918, 20.902], [3.033, -0.234, 22.481], [10.201, 9.037, 26.49], [1.074, 2.036, 25.018], [2.512, 2.037, 26.547], [4.042, 6.083, 15.819], [0.744, 5.661, 22.927], [5.636, 3.627, 20.61], [4.706, 0.676, 21.833], [4.948, 9.032, 26.488], [8.91, 3.781, 26.118], [4.954, 2.033, 26.495], [4.956, 5.536, 26.494], [7.759, 9.033, 26.554], [2.188, 3.786, 24.731], [4.992, 4.749, 18.129], [1.5, 2.231, 20.792], [10.16, 3.782, 24.533], [2.032, 5.322, 21.361], [2.29, 5.192, 19.415], [6.987, 4.314, 15.739], [10.144, 3.472, 17.686], [1.957, 6.011, 14.352], [6.953, 0.318, 20.317], [8.144, 4.046, 19.832], [2.141, 9.489, 15.986], [8.519, 1.456, 22.448], [4.615, 8.422, 15.678], [10.342, 10.31, 12.14], [7.839, 3.059, 13.68], [7.775, 8.497, 19.691], [2.261, 4.235, 16.65], [3.712, 8.511, 22.114], [8.699, 4.094, 22.25], [10.187, 5.695, 18.811], [6.316, 1.232, 15.381], [7.174, 7.761, 15.756], [10.387, 1.015, 20.472], [0.003, 7.477, 13.556], [4.66, 1.476, 19.518], [6.372, 8.966, 22.827], [2.446, 0.059, 13.592], [1.503, 9.437, 18.665], [8.704, 1.815, 18.758], [4.732, 3.41, 15.664], [9.156, 9.12, 21.746], [9.47, 9.024, 16.062], [5.032, -0.106, 17.352], [3.09, 4.033, 13.66]]}, "run_times": ["melt and quench of 2 cells with the learned potential PET-MAD, 64 runs (174 atoms): 2,699 to 5,147 s each on 4 vCPUs (AMD EPYC, Intel Xeon).", "r²SCAN relaxation, 128 runs (174 atoms): 419 to 4,135 s each on 16 vCPUs (AMD EPYC, Intel Xeon).", "a step, with no result as it stopped with an error, 8 runs: 7 to 9 s each on 16 vCPUs (AMD EPYC, Intel Xeon)."]}